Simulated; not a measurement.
{"formula": "Mg3PdGa", "space_group": "Pmmn", "property": "plasma frequency and Fermi velocity", "method": {"name": "r²SCAN", "program": "The DFT code and BoltzTraP2 26.3.1", "known_error": "In our tests on 28 metals, its plasma frequencies missed the measured ones by 13% in the median and were mostly too high, most of all in the magnets Fe and FeSn, at 1.7 and 2.6 times the measured."}, "notes": ["BoltzTraP2 interpolated the bands from 3348 irreducible k-points. The sums over the Fermi surface are at 300 K, without spin–orbit coupling. The plasma frequency is Drude's, unscreened. All electrons are taken to have one mean free path λ, which isn't calculated. Correlations that make electrons heavier are left out."], "values": {"plasma_frequency_eV": 6.06, "rms_fermi_velocity_1e5_m_per_s": 9.0, "resistivity_times_mean_free_path_1e-16_ohm_m2": 12.7, "lowest_plasma_frequency_eV": 5.72, "highest_plasma_frequency_eV": 6.52, "resistivity_times_mean_free_path_along_best_axis_1e-16_ohm_m2": 11.1, "resistivity_times_mean_free_path_along_worst_axis_1e-16_ohm_m2": 14.0}, "structure": {"origin_choice": 2, "cell": {"a": 4.435, "b": 7.75, "c": 5.449}, "sites": [["Mg", "2a", 0.25, 0.25, 0.2449], ["Mg", "4e", 0.25, 0.0562, 0.7306], ["Pd", "2b", 0.25, 0.75, 0.4942], ["Ga", "2b", 0.25, 0.75, 0.0348]], "relaxed_in": "r²SCAN", "starting_structure": "a calculated one from the Alexandria database"}, "ground_state": {"method": "r²SCAN", "program": "dft", "energy_above_hull_meV_per_atom": 27, "magnetic_order": "none"}, "notes_on_the_results": {"notes": ["The plasma frequency is 6.52 eV along a, 5.92 along c and 5.72 along b, with a root mean square of 6.06. On their own k-mesh, these sums have 0.33 states per eV and atom at the Fermi level.", "The resistivity times λ is 11.1 × 10⁻¹⁶ Ω m² along a, 13.4 along c and 14.0 along b, with a harmonic mean of 12.7."]}, "run_times": {"this_property": ["r²SCAN single point with band energies, 10 runs (10 atoms, 240 k-points): from 9 s (bands at 195 k-points) to 30 s (bands at 1,674 k-points) on 16 vCPUs (AMD EPYC), summing to 2.8 min.", "BoltzTraP2, band interpolation and Boltzmann transport, 4 runs (10 atoms, 7 bands): from 9 s (84 irreducible k-points) to 17 s (1,233 irreducible k-points) on 4 vCPUs (Intel Xeon), summing to 55 s.", "BoltzTraP2, band interpolation and Boltzmann transport (10 atoms, 7 bands, 3,348 irreducible k-points): 46 s on 32 vCPUs (Intel Xeon).", "Together these used 73 vCPU-minutes."]}}